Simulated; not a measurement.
{"formula": "Ni2Co(PO4)2", "space_group": "P2_1", "property": "altermagnetism and spin splitting", "method": {"name": "r²SCAN+U (U = 2.4 eV on Ni and 2.3 eV on Co)", "program": "dft", "known_error": "Its classing of a given order agreed with a second analysis for all 137 antiferromagnets in our tests, and r²SCAN overstated the largest splitting by 40% in the one metal that we set against photoemission (Yang et al., arXiv:2405.12575)."}, "notes": ["These values belong to the calculated collinear order, which may well not be the real one, and another order would have others.", "A mean splitting is over a k-mesh with points where symmetry allows no splitting, which in our tests made it typically 5% too low, and can hide most of a small one.", "The remaining notes are on the crystal's structure and ground state.", "In our tests on oxides, the gap in r²SCAN with a U missed measured ones by 0.5 eV on average, and was about as often too wide as too narrow.", "r²SCAN+U can choose the wrong magnetic order, or give one to a crystal that really has none."], "structure": {"cell": {"a": 5.884, "b": 4.713, "c": 10.19, "beta": 91.17}, "sites": [["Ni", "2a", -0.0034, 0, 0.2529], ["Ni", "2a", 0.258, 0.5131, 0.4756], ["Co", "2a", 0.2622, 0.9804, 0.9765], ["P", "2a", 0.242, 0.4236, 0.1576], ["P", "2a", 0.25, 0.0773, 0.6531], ["O", "2a", 0.0356, 0.2327, 0.5869], ["O", "2a", 0.0282, 0.2678, 0.0934], ["O", "2a", 0.2244, 0.7464, 0.1515], ["O", "2a", 0.2325, 0.7542, 0.6466], ["O", "2a", 0.2449, 0.3067, 0.2987], ["O", "2a", 0.2476, 0.1913, 0.7945], ["O", "2a", 0.4374, 0.3105, 0.0747], ["O", "2a", 0.4475, 0.1977, 0.5745]], "relaxed_in": "r²SCAN+U (U = 2.4 eV on Ni and 2.3 eV on Co)", "starting_structure": "a calculated one from the Materials Project"}, "values": {"is_altermagnet": true, "largest_spin_moment_within_a_sphere_μB": 2.6, "wave_type": "d", "mean_splitting_in_the_top_1_eV_of_filled_states_eV": 0.027, "mean_splitting_in_the_bottom_1_eV_of_empty_states_eV": 0.006, "largest_splitting_in_those_filled_states_eV": 0.156, "is_clearly_below_other_sorts_of_order": null, "best_other_order_less_best_altermagnet_meV_per_magnetic_atom": 0.5}, "ground_state": {"method": "r²SCAN+U", "program": "dft", "energy_above_hull_meV_per_atom": 2, "magnetic_order": "antiferromagnetic"}, "notes_on_the_results": {"notes": ["In the calculated order, spins are opposed in all of the Ni1–Ni2 pairs at 3.17 Å and in none of the Co–Ni1 pairs at 3.25 Å. An element's sites are numbered as they come in the structure. The real crystal's pattern can be another.", "It is an altermagnet, of d-wave type. No translation or inversion takes one spin's atoms to the other's, but a twofold screw rotation does. So the two spins' bands are split, with a sign that changes across two surfaces through Γ. Of the orders that were searched, the best that isn't an altermagnet lies 0.5 meV per Ni or Co atom higher. An order that alternates from cell to cell is no altermagnet. For each of the 7 distinct ways to double the cell, the one that is most like this order was also run, with no atom moved from this order's own relaxed structure. The lowest of those, which alternates across the (001) planes, lies 0.8 meV per Ni or Co atom higher. The energy that is given for the best other order counts the lowest of the doubled cells too.", "The splittings leave out spin–orbit coupling, and are between each band and the same band of the other spin at its k-point. The largest splitting found in the top 1 eV of the filled states is 0.16 eV, between −0.57 and −0.42 eV from the valence top, at a point near k = (0.4, 0.33, −0.33). Bands are paired in order of energy, which understates a splitting where they cross. Here k is in the reciprocal axes of the conventional cell."]}, "run_times": {"this_property": ["r²SCAN+U single point, 8 runs (spin-polarised): from 47 s (26 atoms, 96 k-points) to 3.3 min (52 atoms, 48 k-points) on 16 vCPUs (AMD EPYC), summing to 16 min."]}}